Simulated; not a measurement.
{"formula": "Ga3AlN4", "space_group": "P-43m", "property": "surface energy and band edges", "of": {"face": "(3 3 1)", "terminations": ["4 N, with Ga3Al at 0.26 Å beneath it as cut", "Ga3Al, with 4 N at 0.26 Å beneath it as cut"]}, "method": {"name": "r²SCAN on a slab", "program": "dft"}, "notes": ["The cut breaks 10.4 Ga–N (1.95 Å) and 3.5 Al–N (1.89 Å) bonds per nm², for the two new faces together.", "The slab's two sides differ, so its energy and stress are their means, and any pair of numbers is in the order of the terminations.", "The slab is bare and stoichiometric. A learned potential (PET-OMat) chose its cut.", "The remaining notes are on the crystal's structure and ground state.", "The gap in r²SCAN is typically 20 to 30% too narrow, by our tests."], "caution": "Some of these results are doubtful; see the notes after them.", "structure": {"cell": {"a": 4.466}, "sites": [["Ga", "3c", 0, 0.5, 0.5], ["Al", "1a", 0, 0, 0], ["N", "4e", 0.2447, 0.2447, 0.2447]], "relaxed_in": "r²SCAN", "starting_structure": "a calculated one from the Open Quantum Materials Database", "slab": {"atoms": 120, "thickness_A": 15.4, "surface_cell": {"a": 6.32, "b": 14.12, "gamma": 77.1}}}, "values": {"mean_surface_energy_J_per_m2": null, "ionisation_energy_eV": null, "electron_affinity_eV": null}, "ground_state": {"method": "r²SCAN", "program": "dft", "energy_above_hull_meV_per_atom": 12, "magnetic_order": "none"}, "notes_on_the_results": {"notes": ["As cut, the slab has an electric field inside, from a polar cut or from charge that passes between its sides, and it wasn't relaxed. Another termination of this face needn't have one. Such a field tilts a slab's levels, and makes its energy depend on its thickness. So its figures are unreliable, and none is given as a value.", "The remaining notes are on the crystal's structure and ground state.", "Another structure of this formula, one from the Materials Project in space group Pm, lies 8 meV per atom below the crystal."], "on_the_method": {"known_error": "None applies, since it gives no value."}}, "run_times": {"this_property": ["The learned potential PET-OMat, first guess at the structure, which DFT may not use (8 atoms): 11 s on 4 vCPUs (AMD EPYC).", "The learned potential PET-OMat, screening and relaxations of candidate slabs, 5 runs (at most 128 atoms): from 46 s (1 face) to 3.0 min (9 faces) on 16 vCPUs, summing to 8.5 min.", "r²SCAN single point, 17 runs: from 24 s (48 atoms, 20 k-points, cell with vacuum) to 6.0 min (120 atoms, 36 k-points, cell with vacuum) on 16 vCPUs (AMD EPYC), summing to 33 min.", "r²SCAN single point, 10 runs: from 6 s (8 atoms, 160 k-points) to 62 s (8 atoms, 2,106 k-points) on 4 vCPUs (AMD EPYC), summing to 4.4 min.", "r²SCAN relaxation in a fixed cell, 2 runs (12 k-points, cell with vacuum, 4 steps): 14 s (32 atoms) and 23 s (48 atoms) on 16 vCPUs (AMD EPYC).", "r²SCAN single point with band energies (48 atoms, 20 k-points, bands at 26 k-points, cell with vacuum): 48 s on 16 vCPUs (AMD EPYC).", "r²SCAN single point with band energies (8 atoms, 5×5×5 k-mesh, bands at 1 k-point): 6 s on 4 vCPUs (AMD EPYC).", "HSE06 single point (8 atoms, 5×5×5 k-mesh): 8 s on 16 vCPUs (AMD EPYC).", "HSE06 single point (32 atoms, 6 k-points, cell with vacuum): 2.6 min on 16 vCPUs (AMD EPYC).", "Together these used 13 vCPU-hours.", "These runs were for 8 cuts of its faces together."]}}